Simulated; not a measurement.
{"formula": "RbEr(SeO3)Cl2", "space_group": "P2_1/c", "property": "effective masses", "method": {"name": "r²SCAN without spin–orbit coupling or phonons, as the bare bands' conductivity masses, averaged over each edge's carriers at 300 K", "program": "Our DFT code and BoltzTraP2 26.3.1"}, "notes": ["A carrier's mass is the harmonic mean over directions.", "The distance to the next band is the least at one k-point, among the states within 0.1 eV of the edge.", "Real 4f levels, which are left out, can lie within the gap, and then take the place of a band edge.", "Values are capped at 50 mₑ. A heavier mass is only rough, and the interpolation's noise can make it far too light.", "Coordinates of k are in the reciprocal axes of the conventional cell.", "The remaining notes are on the crystal's structure and ground state.", "Er is calculated as trivalent, with its 4f electrons held in the core, so their moment and levels are left out. Its PAW file is pslibrary's, regenerated with an added f projector that was set by agreement with VASP.", "The gap in r²SCAN is usually too narrow, but the 4f levels that are left out, above all Pr's and Tb's, can really lie inside a wide gap, and make the real one narrower still."], "caution": "Some of these results are doubtful; see the notes after them.", "values": {"electron_mass_mₑ": 5.6, "electron_masses_by_direction_mₑ": {"along b": 3.3, "along a": 4.4, "normal to the ab plane": "over 50"}, "electron_density_of_states_mass_mₑ": 7.6, "effective_density_of_conduction_states_at_300_K_per_cm3": 5.3e+20, "conduction_bottom_at": "zone-boundary point k = (0.5, 0, 0)", "distance_to_the_next_conduction_band_eV": 0.0, "hole_mass_mₑ": 14, "hole_masses_by_direction_mₑ": {"at 4° from a": 11, "along b": 13, "at 4° from the normal to the ab plane": 21}, "hole_density_of_states_mass_mₑ": 15, "effective_density_of_valence_states_at_300_K_per_cm3": 1.5e+21, "valence_top_at": "near k = (0.12, 0.33, 0)", "distance_to_the_next_valence_band_eV": 0.0}, "structure": {"cell": {"a": 6.533, "b": 6.915, "c": 17.371, "beta": 104.96}, "sites": [["Rb", "4e", 0.2368, 0.1975, 0.0595], ["Er", "4e", 0.1371, 0.6494, 0.2591], ["Se", "4e", 0.3691, 0.154, 0.2945], ["Cl", "4e", 0.1036, 0.6569, 0.1059], ["Cl", "4e", 0.2417, 0.6321, 0.4151], ["O", "4e", 0.1803, 0.1742, 0.7562], ["O", "4e", 0.1859, 0.527, 0.7648], ["O", "4e", 0.4922, 0.6462, 0.274]], "relaxed_in": "r²SCAN", "starting_structure": "a calculated one from the Materials Project"}, "ground_state": {"method": "r²SCAN", "program": "our DFT code", "energy_above_hull_meV_per_atom": 0, "magnetic_order_without_4f_moments": "none"}, "notes_on_the_results": {"notes": ["Electrons, whose edge lies at the zone-boundary point k = (0.5, 0, 0): 3.26 mₑ along b, 4.39 along a and 280 normal to the ab plane, with a harmonic mean of 5.57. Their density-of-states mass, with all bands and valleys, is 7.64 mₑ. At the edge's own wavevector, the next band lies 0.01 eV higher. Among the states within 0.1 eV of the edge, that vertical distance falls to zero.", "A check of the slopes at some points suggests that the interpolation makes the holes about 13% too heavy."], "on_the_method": {"known_error": "We have no test on bands as narrow as its electrons' and holes', whose masses depend strongly on the functional, and whose real carriers often hop as small polarons."}}, "run_times": {"this_property": ["Our DFT code, r²SCAN single point with band energies, 5 runs (32 atoms, 12 k-points): from 19 s (bands at 26 k-points) to 1.7 min (bands at 320 k-points) on 16 vCPUs (AMD EPYC), summing to 5.1 min.", "Our DFT code, r²SCAN single point with band energies (32 atoms, 12 k-points, bands at 1 k-point): 18 s on 4 vCPUs (AMD EPYC).", "BoltzTraP2, band interpolation and Boltzmann transport (32 atoms, 20 bands, 433 irreducible k-points): 5 s on 4 vCPUs (AMD EPYC).", "Together these used 83 vCPU-minutes."]}}